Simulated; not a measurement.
{"series": "The residual resistivity of amorphous Ru–Si–N with about 25 at.% N", "what_changes": "the share of Si, in place of Ru", "about": "These values are gathered from the members' own records, and the series may have further members that aren't given here. A pair of members is compared in the methods that have both. The methods disagree on it if two put it in opposite orders, each by more than any stated margin, and it's otherwise too close to tell if one is within that margin. Signs are counted likewise. A percentage is null where the mean size is within the margin. Agreement between methods doesn't show that they're right.", "quantities": [{"quantity": "the residual resistivity, in µΩ·cm", "methods_and_checks": ["The Kubo–Greenwood formula on plane-wave DFT in VASP, with our own extrapolation from an added scattering rate η to none, in three glasses of about 140 atoms that a learned potential quenched, with their atoms at rest after relaxations by a learned potential and then PBEsol. The cells' scatter leaves a value unsure by several per cent or more, in all the methods alike, so close members' order is unsure. We haven't tested the size of the glass's cell, or the speed of its quench. This method missed its lab check on glasses. r²SCAN (or PBEsol, for one with moments) was off by a factor of 1.5 on average, where our limit for passing is 1.35, against the measured resistivities of 14 amorphous alloys of transition metals with Si, Al or N. It was too low for 12 of them, and sevenfold too low for the richest in Si. It also put two of Ti with Si in the wrong order, among three pairs that differ only in composition. All were of two elements, only one had N, and none had Cu, Ru, Rh, Ir, B, C, O or two transition metals."], "members": [{"member": "30.0 at.% Si", "note": "Above about 300 µΩ·cm, localisation and the functionals' too small gaps matter, so the true value may be far higher. Its elements have begun to part, on the scale of the whole cell, so the value may depend on the cell's size. Its Si atoms have on average 1.4 N within 2.2 Å. So fast a quench keeps much of the melt's chemical order, and a real film may have more such bonds, and another resistivity. A relaxation stopped early, with forces of up to 0.16 eV/Å and pressures of up to 0.0 GPa.", "r²SCAN": 322.0, "PBEsol": 299.0, "LDA": 296.0}, {"member": "45.0 at.% Si", "note": "Above about 300 µΩ·cm, localisation and the functionals' too small gaps matter, so the true value may be far higher. In our lab check, glasses with 65% of Si or more came out too low, by up to sevenfold. Its Si atoms have on average 1.5 N within 2.2 Å. So fast a quench keeps much of the melt's chemical order, and a real film may have more such bonds, and another resistivity.", "r²SCAN": 781.0, "PBEsol": 692.0, "LDA": 684.0}], "agreement": {"margin": 10.0, "all methods": {"on_each_member's_sign": {"agree": 2, "disagree": 0}, "on_each_pair's_order": {"agree": 1, "disagree": 0}}, "PBEsol against r²SCAN": {"on_each_member's_sign": {"agree": 2, "disagree": 0}, "on_each_pair's_order": {"agree": 1, "disagree": 0}, "mean_difference": -56.0, "mean_absolute_difference_as_percent_of_the_mean_size": 10.2, "mean_absolute_difference_in_changes_between_members_as_percent_of_their_mean_size": 14.4}, "LDA against r²SCAN": {"on_each_member's_sign": {"agree": 2, "disagree": 0}, "on_each_pair's_order": {"agree": 1, "disagree": 0}, "mean_difference": -61.5, "mean_absolute_difference_as_percent_of_the_mean_size": 11.2, "mean_absolute_difference_in_changes_between_members_as_percent_of_their_mean_size": 15.5}}}]}